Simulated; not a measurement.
{"series": "AlH(CH3)2* → AlH(CH3)* + CH3* on RhAl(110)", "what_changes": "the layer that covers the face", "about": "These values are gathered from the members' own records, and the series may have further members that aren't given here. A pair of members is compared in the methods that have both. The methods disagree on it if two put it in opposite orders, each by more than any stated margin, and it's otherwise too close to tell if one is within that margin. Signs are counted likewise. A percentage is null where the mean size is within the margin. Agreement between methods doesn't show that they're right.", "quantities": [{"quantity": "the top above the free molecule, in eV", "methods_and_checks": ["Plane-wave PAW DFT. rev-vdW-DF2 made the structures and vibrations, from starts that learned potentials proposed, and r²SCAN+rVV10, optB88-vdW and RPBE are single points on those structures. optB88-vdW is close kin to rev-vdW-DF2, so their agreement shows little. RPBE has no dispersion, so it binds large fragments too weakly, to the slab and to each other. A star marks what is adsorbed. Energies are electronic, with no zero-point energy unless they say so. PET-MAD ran with D3 dispersion. A covered cell keeps its whole layer, and no barrier to getting through that is counted. Against 15 barriers of small molecules on Ru, Rh, Ir and NiAl, derived from measurements (three are those of functionals that match molecular beams, one of them RPBE), the mean absolute error was 0.41 eV (46% of the mean size) in rev-vdW-DF2, 0.50 (55%) in r²SCAN+rVV10, 0.35 (39%) in optB88-vdW and 0.16 (18%) in RPBE. On average rev-vdW-DF2 put the 7 from the gas 0.56 eV (77%) too low, the 5 splittings on the surface 0.29 eV (31%) too low and the 3 recombinations 0.28 eV (22%) too high. In rev-vdW-DF2, 29 differences between them of over 0.2 eV (0.87 on average) were 58% off, and 86% had the right sign. So rev-vdW-DF2 missed our pass mark (0.2 eV and 25%, with differences under 50% off and 85% right in sign). RPBE met it. Trends between faces are barely tested. No measured case had a halogen, a precursor or a large ligand, or was on Mo or a silicide. That check is of clean faces. Among spectators only two values were checked, water's binding among O on Ru and CO's barrier to burning among O on Rh (with 0.44 of a layer, against the measured 0.5), and the mean absolute error was 0.18 eV (20% of the mean size) in rev-vdW-DF2, 0.33 (37%) in r²SCAN+rVV10, 0.18 (21%) in optB88-vdW and 0.27 (30%) in RPBE. These are too few for a pass."], "members": [{"member": "none", "note": "On the lowest proposed path DFT couldn't converge this step's saddle, so the barrier is only an estimate, which may be too high or too low.", "r²SCAN+rVV10": -2.58, "optB88-vdW": -2.08, "RPBE": -1.31}, {"member": "CH2CHCH2*, 3 in the cell, or 3.0 a nm²", "note": "Its own record lists doubts.", "rev-vdW-DF2": -1.42, "r²SCAN+rVV10": -1.79, "optB88-vdW": -1.36, "RPBE": -0.1}, {"member": "PF3*, 3 in the cell, or 3.0 a nm²", "note": "Its own record lists doubts. ", "rev-vdW-DF2": -1.91, "r²SCAN+rVV10": -2.36, "optB88-vdW": -1.85, "RPBE": -0.61}, {"member": "Cl*, 6 in the cell, or 5.9 a nm²", "note": "On the lowest proposed path DFT found no saddle, and its products relaxed straight back to the reactants. The path may rise further, so the barrier is a lower bound for it. Its own record lists doubts. ", "rev-vdW-DF2": -1.85, "r²SCAN+rVV10": -2.14, "optB88-vdW": -1.75, "RPBE": -0.56}, {"member": "CH3*, 8 in the cell, or 7.9 a nm²", "note": "Its own record lists doubts. ", "rev-vdW-DF2": 0.79, "r²SCAN+rVV10": 0.35, "optB88-vdW": 0.75, "RPBE": 2.48}, {"member": "F*, 12 in the cell, or 11.9 a nm²", "note": "Its own record lists doubts. ", "rev-vdW-DF2": -2.88, "r²SCAN+rVV10": -3.37, "optB88-vdW": -2.79, "RPBE": -1.63}, {"member": "Al*, 16 in the cell, or 15.8 a nm²", "note": "Its own record lists doubts.", "rev-vdW-DF2": -1.47, "r²SCAN+rVV10": -1.37, "optB88-vdW": -1.54, "RPBE": -0.79}, {"member": "Rh*, 16 in the cell, or 15.8 a nm²", "note": "On the lowest proposed path DFT found no saddle, and its start relaxed straight to the products. Its own record lists doubts.", "r²SCAN+rVV10": -3.3, "optB88-vdW": -2.83, "RPBE": -1.87}]}]}